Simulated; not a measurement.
{"formula": "SrMg2S3", "space_group": "P-3m1", "property": "effective masses", "method": {"name": "r²SCAN without spin–orbit coupling or phonons, as the bare bands' conductivity masses, averaged over each edge's carriers at 300 K", "program": "The DFT code and BoltzTraP2 26.3.1", "known_error": "In our tests against HSE06 with spin–orbit coupling, r²SCAN's mean masses were 8% off for the electrons of 12 semiconductors and 13% off for the holes of nine, which were mostly too light."}, "notes": ["A carrier's mass is the harmonic mean over directions.", "The distance to the next band is the least at one k-point, among the states within 0.1 eV of the edge.", "The remaining notes are on the crystal's structure and ground state.", "The gap in r²SCAN is typically 20 to 30% too narrow, by our tests."], "values": {"electron_mass_mₑ": 0.5, "electron_masses_by_direction_mₑ": {"in the ab plane": 0.47, "along c": 0.59}, "electron_density_of_states_mass_mₑ": 1.2, "effective_density_of_conduction_states_at_300_K_per_cm3": 3.3e+19, "conduction_bottom_at": "M", "distance_to_the_next_conduction_band_eV": 0.93, "hole_mass_mₑ": 0.69, "hole_masses_by_direction_mₑ": {"in the ab plane": 1.4, "along c": 0.34}, "hole_density_of_states_mass_mₑ": 0.8, "effective_density_of_valence_states_at_300_K_per_cm3": 1.8e+19, "valence_top_at": "Γ", "distance_to_the_next_valence_band_eV": 0.13}, "structure": {"cell": {"a": 3.875, "c": 9.542}, "sites": [["Sr", "1a", 0, 0, 0], ["Mg", "2d", "1/3", "2/3", 0.3461], ["S", "1b", 0, 0, 0.5], ["S", "2d", "1/3", "2/3", 0.8029]], "relaxed_in": "r²SCAN", "starting_structure": "a calculated one from the Open Quantum Materials Database"}, "ground_state": {"method": "r²SCAN", "program": "dft", "energy_above_hull_meV_per_atom": 76, "magnetic_order": "none"}, "run_times": {"this_property": ["r²SCAN single point with band energies, 5 runs (6 atoms, 72 k-points): from 7 s (bands at 60 k-points) to 12 s (bands at 320 k-points) on 4 vCPUs (AMD EPYC), summing to 48 s.", "BoltzTraP2, band interpolation and Boltzmann transport (6 atoms, 5 bands, 399 irreducible k-points): 12 s on 4 vCPUs (AMD EPYC).", "Together these used 4.0 vCPU-minutes."]}}